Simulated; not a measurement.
{"material": "amorphous SiO₂/largely crystalline HfO₂ with an oxide layer of 50% Ca and 50% Sn", "family": "dipole layers between amorphous silica and largely crystalline hafnia", "design": {"dopant": "Sn", "codopant": "Ca", "share": 50}, "added_cations_1e14_per_cm2": {"Ca": 3.63, "Sn": 3.63}, "method": "Learned potentials made this structure. NEP89 quenched the two films, and PET-MAD relaxed them, and then, with every mass set to 25 u, melted the middle of the stack at 5000 K, held it at 3200 K for 4.5 ps, cooled it to 1400 K in 9 ps and then to 100 K, and relaxed it. r²SCAN at 500 eV (PAW, Γ point, dipole correction) then relaxed it for up to 12 steps, towards 0.12 eV/Å. Atoms tagged 0 stayed where the potentials put them, and those tagged 2 moved as one body. The undoped stacks' and crystalline oxides' values were calculated beforehand in the DFT code, with the same PAW files. A threshold shift is the vacuum step of a blank, which is the same stack with a layer of HfO₂, less this stack's.", "check_against_measurements": "This method missed its check: for six elements, differences between mean shifts were 0.32 V off, where 0.25 was allowed and predicting no change gives 0.44. That supports a large change's direction, and not its size. The other quantities are unchecked. No measured shift was compared for Ca. No measured shift was compared for Sn.", "limits": "There is no silicon channel, gate metal or fixed charge, and the layer was put at the interface by hand. The potentials have no explicit long-range electrostatics. PET-MAD's energies favour large dipoles more than r²SCAN's do, so it probably exaggerates differences between layers. The slab's free faces can set its gap. The melt's height is fixed by an assumed volume for each oxide, which the added thickness mostly repeats.", "note": "This is one small glass. Its step scatters from glass to glass by 0.6 to 1.2 V, depending on the layer, so only the mean of many is a prediction. A state's shares are as the DFT code divides it among the atoms, and another division would give other shares.", "zero_of_the_shifts": "The blank only adds HfO₂ to HfO₂, which should shift nothing, yet its vacuum step lies 0.26 ± 0.05 V from that of the stack with no layer, for an unknown cause. So the zero of these shifts is unsure by about that much, and those from the blank were mostly more negative than the measured ones.", "threshold_shift_of_all_cells_V": {"mean": -0.522, "standard_error": 0.074, "cells": 123, "mean_from_the_stack_with_no_layer": -0.273}, "r2SCAN": {"vacuum_step_hafnia_less_silica_eV": -0.198, "slab_gap_eV": 2.61, "highest_filled_state_shares": {"O": 0.95, "Si": 0.0, "Hf": 0.04, "Sn": 0.0, "Ca": 0.0}, "lowest_empty_state_shares": {"O": 0.55, "Si": 0.05, "Hf": 0.01, "Sn": 0.38, "Ca": 0.02}, "threshold_shift_V": -1.068, "largest_force_left_eV_per_angstrom": 0.099, "dopants": {"Ca": {"effective_coordination_number": 4.92, "oxygen_bond_angstrom": 2.333, "share_of_its_oxygens_on_Si": 0.38, "share_of_its_oxygens_on_Hf": 0.62}, "Sn": {"effective_coordination_number": 4.72, "oxygen_bond_angstrom": 2.021, "share_of_its_oxygens_on_Si": 0.5, "share_of_its_oxygens_on_Hf": 0.33}}, "Si_O_Si_bridges": 42, "oxygens_on_one_Si": 12, "O_O_bonds": 0}, "structure_from_the_learned_potentials": {"cell_angstrom": [10.5, 10.5, 29.0], "elements": "O O Si O O O O O O Si Si O Si Si Si O O O Si O O O Si O O O Si Si O O Si O O O Si O Si O O Si O O O O O Si O Si O Si Si O O Si Si Si O O O O O Si O O O O Si Si O O O O Hf O O Hf Hf O O Hf O O O Hf O O O O O O O O O Hf O O O Hf Hf O O Hf O Hf O O Hf O Hf O Hf O O O Hf O Hf Hf O O O O O Hf Hf O Hf Hf Hf Hf O O O O O O Hf O O O O Hf O O O O O O O O Sn Sn O Ca O O Ca O O Sn Ca Sn Ca O", "tags": "01111011100000101111101111100001011011100010001001100011011011101101010121122121111122211211222211222111122221212111122222112112111111221122222211111111111111111111", "positions_angstrom": [[4.499, 5.243, 8.062], [1.866, 2.51, 9.805], [5.004, 4.336, 12.117], [1.639, 6.112, 16.028], [3.715, 7.82, 11.874], [5.368, 9.921, 7.891], [6.253, 4.762, 13.009], [8.392, 9.98, 10.468], [10.37, 6.171, 10.24], [0.792, 3.009, 8.712], [7.914, 2.068, 6.438], [8.447, 5.785, 8.571], [2.76, 0.124, 5.697], [0.438, 2.083, 5.927], [9.236, 5.064, 9.868], [2.792, 8.955, 5.284], [3.658, 5.213, 12.605], [9.166, 7.319, 12.391], [2.876, 6.391, 11.768], [8.736, 5.122, 14.25], [9.455, 10.343, 12.829], [0.823, 3.657, 5.542], [4.579, 8.447, 10.634], [6.196, 0.99, 9.892], [0.725, 4.079, 14.267], [8.37, 4.865, 11.242], [1.54, 1.652, 11.142], [3.788, 9.513, 8.085], [1.086, 4.467, 7.993], [6.609, 2.054, 5.432], [2.963, 7.455, 6.115], [5.191, 7.214, 9.761], [4.731, 3.863, 5.807], [7.102, 0.775, 12.307], [4.472, 5.752, 9.574], [4.02, 1.155, 5.279], [1.44, 2.678, 13.951], [3.975, 2.556, 18.148], [5.847, 9.28, 11.237], [8.201, 5.135, 7.114], [9.337, 1.757, 5.684], [6.716, 5.608, 6.545], [2.889, 0.975, 11.739], [8.079, 3.522, 7.142], [2.84, 0.066, 7.316], [6.01, 0.874, 8.307], [5.213, 4.674, 10.533], [5.057, 2.26, 5.965], [9.622, 5.495, 6.344], [9.831, 10.015, 11.268], [6.909, 10.476, 10.924], [3.342, 8.028, 7.592], [1.396, 0.926, 5.237], [5.08, 5.308, 6.532], [3.929, 1.546, 12.875], [0.896, 7.562, 16.309], [7.493, 1.018, 7.628], [0.989, 2.629, 12.327], [4.83, 2.714, 12.22], [1.676, 6.366, 6.132], [2.965, 5.952, 10.194], [8.159, 0.528, 13.529], [9.914, 3.555, 9.545], [4.261, 6.503, 5.734], [3.649, 9.417, 9.713], [1.369, 6.662, 12.272], [0.707, 5.04, 6.481], [0.002, 7.175, 11.504], [0.707, 1.94, 7.509], [0.298, 0.704, 10.733], [5.08, 1.998, 7.578], [0.234, 8.71, 11.018], [9.077, 4.703, 22.224], [3.802, 10.391, 18.048], [2.017, 8.704, 16.156], [3.826, 2.116, 23.329], [7.326, 2.117, 23.331], [9.957, 7.269, 15.616], [5.575, 6.065, 23.704], [2.156, 9.103, 18.379], [2.078, 10.23, 20.115], [5.509, 7.521, 19.859], [3.945, 5.092, 17.965], [5.526, 8.964, 18.276], [0.322, 8.84, 21.948], [9.078, 3.261, 23.753], [3.825, 8.839, 21.945], [7.286, 5.037, 18.173], [2.195, 2.244, 19.868], [3.83, 6.117, 21.746], [9.063, 7.529, 19.699], [5.694, 2.298, 15.973], [7.32, 8.838, 21.946], [9.07, 9.952, 22.231], [7.324, 6.119, 21.746], [9.071, 0.817, 23.704], [2.052, 5.005, 19.957], [0.236, 6.476, 19.578], [5.573, 9.955, 22.234], [7.33, 3.589, 21.938], [2.075, 3.258, 23.747], [0.321, 1.168, 19.716], [8.36, 1.921, 14.272], [5.649, 3.742, 18.471], [9.12, 5.032, 20.128], [0.326, 6.119, 21.744], [5.578, 4.705, 22.222], [5.574, 0.82, 23.71], [0.322, 7.362, 23.334], [0.481, 7.892, 17.9], [3.824, 7.363, 23.334], [6.849, 0.035, 17.845], [9.07, 8.507, 23.758], [5.49, 4.952, 20.082], [9.008, 3.814, 18.513], [2.032, 7.553, 19.82], [7.313, 6.537, 19.566], [0.324, 2.116, 23.328], [2.074, 6.063, 23.7], [3.828, 3.587, 21.936], [2.074, 0.816, 23.701], [0.322, 0.868, 21.745], [6.277, 7.485, 13.45], [7.374, 1.059, 19.628], [7.32, 7.363, 23.335], [7.097, 7.802, 17.941], [2.265, 3.644, 18.357], [2.074, 9.95, 22.229], [0.234, 1.75, 16.525], [3.78, 6.393, 19.631], [5.678, 2.268, 19.906], [9.009, 2.304, 19.943], [10.429, 5.294, 17.894], [0.825, 0.249, 17.911], [3.832, 0.868, 21.747], [2.074, 8.506, 23.757], [3.918, 1.131, 19.676], [3.054, 2.393, 13.99], [7.321, 0.869, 21.748], [0.326, 3.588, 21.934], [5.571, 8.51, 23.763], [2.078, 4.702, 22.222], [9.074, 6.065, 23.702], [5.576, 3.263, 23.749], [0.759, 1.395, 14.634], [9.089, 0.596, 16.649], [5.586, 10.185, 20.062], [1.991, 2.857, 16.502], [5.034, 8.752, 15.967], [7.394, 2.538, 18.046], [10.213, 5.188, 15.672], [7.679, 6.143, 12.937], [9.098, 10.31, 19.953], [9.261, 3.446, 12.878], [4.587, 0.305, 13.697], [3.778, 7.796, 18.072], [8.943, 9.073, 17.878], [0.325, 2.762, 18.41], [7.383, 10.138, 14.667], [7.372, 1.43, 16.246], [3.805, 6.767, 16.117], [5.699, 9.177, 14.215], [3.737, 1.35, 16.134], [9.438, 3.416, 16.393]]}, "structure_after_r2SCAN": {"cell_angstrom": [10.5, 10.5, 29.0], "elements": "O O Si O O O O O O Si Si O Si Si Si O O O Si O O O Si O O O Si Si O O Si O O O Si O Si O O Si O O O O O Si O Si O Si Si O O Si Si Si O O O O O Si O O O O Si Si O O O O Hf O O Hf Hf O O Hf O O O Hf O O O O O O O O O Hf O O O Hf Hf O O Hf O Hf O O Hf O Hf O Hf O O O Hf O Hf Hf O O O O O Hf Hf O Hf Hf Hf Hf O O O O O O Hf O O O O Hf O O O O O O O O Sn Sn O Ca O O Ca O O Sn Ca Sn Ca O", "tags": "01111011100000101111101111100001011011100010001001100011011011101101010121122121111122211211222211222111122221212111122222112112111111221122222211111111111111111111", "positions_angstrom": [[4.499, 5.243, 8.062], [1.857, 2.527, 9.811], [5.011, 4.291, 12.109], [1.596, 6.084, 16.01], [3.737, 7.792, 11.858], [5.368, 9.921, 7.891], [6.275, 4.705, 12.989], [8.408, 9.949, 10.41], [10.393, 6.107, 10.236], [0.792, 3.009, 8.712], [7.914, 2.068, 6.438], [8.447, 5.785, 8.571], [2.76, 0.124, 5.697], [0.438, 2.083, 5.927], [9.228, 5.038, 9.863], [2.792, 8.955, 5.284], [3.671, 5.18, 12.585], [9.183, 7.267, 12.37], [2.894, 6.366, 11.759], [8.721, 5.094, 14.239], [9.515, 10.29, 12.762], [0.823, 3.657, 5.542], [4.6, 8.429, 10.624], [6.21, 0.988, 9.888], [0.69, 3.993, 14.246], [8.352, 4.842, 11.22], [1.526, 1.608, 11.112], [3.788, 9.513, 8.085], [1.086, 4.467, 7.993], [6.609, 2.054, 5.432], [2.963, 7.455, 6.115], [5.203, 7.194, 9.745], [4.731, 3.863, 5.807], [7.169, 0.745, 12.281], [4.486, 5.733, 9.579], [4.02, 1.155, 5.279], [1.413, 2.587, 13.94], [3.971, 2.531, 18.091], [5.884, 9.254, 11.186], [8.201, 5.135, 7.114], [9.337, 1.757, 5.684], [6.716, 5.608, 6.545], [2.887, 0.954, 11.676], [8.079, 3.522, 7.142], [2.84, 0.066, 7.316], [6.01, 0.874, 8.307], [5.223, 4.645, 10.524], [5.057, 2.26, 5.965], [9.622, 5.495, 6.344], [9.854, 9.967, 11.197], [6.939, 10.457, 10.9], [3.342, 8.028, 7.592], [1.396, 0.926, 5.237], [5.08, 5.308, 6.532], [3.928, 1.481, 12.836], [0.849, 7.543, 16.28], [7.493, 1.018, 7.628], [0.927, 2.515, 12.326], [4.82, 2.676, 12.209], [1.676, 6.366, 6.132], [2.977, 5.934, 10.183], [8.222, 0.444, 13.503], [9.897, 3.531, 9.513], [4.261, 6.503, 5.734], [3.656, 9.399, 9.709], [1.386, 6.639, 12.261], [0.707, 5.04, 6.481], [0.016, 7.128, 11.486], [0.707, 1.94, 7.509], [0.323, 0.642, 10.632], [5.08, 1.998, 7.578], [0.233, 8.646, 10.946], [9.019, 4.719, 22.215], [3.746, 10.365, 18.044], [1.988, 8.67, 16.136], [3.767, 2.132, 23.32], [7.267, 2.133, 23.322], [9.926, 7.242, 15.572], [5.516, 6.082, 23.695], [2.095, 9.094, 18.381], [2.017, 10.242, 20.1], [5.453, 7.536, 19.863], [3.896, 5.084, 17.978], [5.475, 8.945, 18.287], [0.263, 8.856, 21.939], [9.02, 3.277, 23.744], [3.767, 8.855, 21.936], [7.212, 5.042, 18.196], [2.164, 2.249, 19.833], [3.771, 6.133, 21.736], [9.028, 7.535, 19.701], [5.622, 1.91, 15.614], [7.261, 8.854, 21.937], [9.012, 9.968, 22.222], [7.265, 6.135, 21.736], [9.012, 0.833, 23.694], [1.986, 5.012, 19.922], [0.185, 6.456, 19.567], [5.515, 9.972, 22.225], [7.272, 3.605, 21.928], [2.016, 3.275, 23.738], [0.256, 1.166, 19.703], [8.429, 1.816, 14.283], [5.573, 3.777, 18.534], [9.074, 5.027, 20.096], [0.267, 6.136, 21.735], [5.52, 4.721, 22.213], [5.516, 0.836, 23.701], [0.264, 7.378, 23.325], [0.438, 7.863, 17.872], [3.766, 7.379, 23.325], [6.798, 0.009, 17.844], [9.011, 8.523, 23.749], [5.424, 4.99, 20.104], [8.927, 3.812, 18.462], [1.969, 7.566, 19.825], [7.271, 6.548, 19.581], [0.265, 2.132, 23.318], [2.015, 6.08, 23.691], [3.769, 3.604, 21.926], [2.015, 0.833, 23.692], [0.263, 0.884, 21.735], [6.281, 7.466, 13.395], [7.303, 1.062, 19.613], [7.262, 7.379, 23.326], [7.057, 7.797, 17.952], [2.228, 3.626, 18.337], [2.015, 9.967, 22.22], [0.172, 1.739, 16.52], [3.713, 6.408, 19.637], [5.627, 2.288, 19.93], [8.908, 2.315, 19.873], [10.351, 5.282, 17.855], [0.786, 0.242, 17.898], [3.773, 0.884, 21.737], [2.015, 8.522, 23.747], [3.874, 1.129, 19.661], [3.031, 2.298, 13.956], [7.263, 0.885, 21.738], [0.267, 3.605, 21.924], [5.512, 8.526, 23.754], [2.019, 4.719, 22.213], [9.016, 6.082, 23.693], [5.518, 3.279, 23.74], [0.779, 1.303, 14.669], [9.041, 0.585, 16.697], [5.53, 10.198, 20.048], [1.939, 2.844, 16.488], [5.017, 8.726, 15.943], [7.255, 2.545, 17.943], [10.205, 5.159, 15.651], [7.675, 6.121, 12.926], [9.044, 10.326, 19.941], [9.197, 3.395, 12.882], [4.567, 0.158, 13.516], [3.724, 7.785, 18.067], [8.904, 9.058, 17.897], [0.27, 2.759, 18.405], [7.465, 9.991, 14.594], [7.313, 1.339, 16.223], [3.735, 6.791, 16.103], [5.715, 9.147, 14.204], [3.639, 1.249, 16.122], [9.394, 3.408, 16.369]]}, "run_times": ["melt and quench of 2 cells with the learned potential PET-MAD, 64 runs (164 atoms): 2,916 to 5,098 s each on 4 vCPUs (AMD EPYC, Intel Xeon).", "r²SCAN relaxation, 128 runs (164 atoms): 119 to 1,020 s each on 16 vCPUs (AMD EPYC, Intel Xeon).", "HSE06 single point, 2 runs (164 atoms): 821 to 843 s each on 16 vCPUs (Intel Xeon)."]}